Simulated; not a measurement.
{"formula": "BaAg2GeSe2S2", "space_group": "C2", "property": "band gap under pressure", "method": {"name": "r²SCAN+rVV10, from cells of slightly less and more volume with the shape and atoms relaxed, at 0 K", "program": "dft", "known_error": "In our tests of r²SCAN on nine mostly stiff crystals without moments, the gap's dE/d ln V was on average 1.0 eV from the measured one and its dE/dP 7 meV per GPa, though a soft crystal's error per GPa can be many times that."}, "notes": ["The remaining notes are on the crystal's structure and ground state.", "r²SCAN+rVV10 puts Cu's and Ag's filled d levels too high, so such a compound's gap is typically 0.6 to 1.1 eV too narrow, and can close."], "structure": {"cell": {"a": 9.76, "b": 8.09, "c": 6.895, "beta": 133.08}, "sites": [["Ag", "2a", 0, 0, 0], ["Ag", "2a", 0, 0.3772, 0], ["Ba", "2b", 0, 0.7031, 0.5], ["Ge", "2b", 0, 0.212, 0.5], ["Se", "4c", 0.1964, 0.0455, 0.8846], ["S", "4c", 0.1829, 0.3656, 0.489]], "relaxed_in": "r²SCAN+rVV10", "starting_structure": "a calculated one from the Open Quantum Materials Database"}, "values": {"gap_slope_with_pressure_meV_per_GPa": -57.1, "gap_slope_with_log_volume_eV": 2.21, "least_direct_gap_slope_with_log_volume_eV": 2.21, "hydrostatic_bulk_modulus_GPa": 38.7}, "ground_state": {"method": "r²SCAN+rVV10", "program": "dft", "energy_above_hull_meV_per_atom": 4, "band_gap_eV": 0.75, "magnetic_order": "none"}, "notes_on_the_results": {"notes": ["With 2% less and more volume (steps of 0.02 in ln V), and the shape and atoms relaxed, the pressure changes by +0.82 and −0.73 GPa, which is a bulk modulus of 38.7 GPa. Each 1% of volume changes a by 0.27%, b by 0.50% and c by 0.00%, and the angles too.", "The r²SCAN+rVV10 gap changes by −42 meV when squeezed and by +46 meV when stretched, so dE/d ln V is 2.21 eV and dE/dP is −57.1 meV per GPa.", "The gap stays direct, so the least direct gap has nearly the same slope."]}, "run_times": {"this_property": ["r²SCAN+rVV10 relaxation in a fixed cell, 7 runs (8 atoms, 192 k-points): from 14 s (1 step) to 33 s (6 steps) on 16 vCPUs (AMD EPYC), summing to 2.7 min.", "r²SCAN+rVV10 single point with band energies, 3 runs (8 atoms, 5×5×5 k-mesh, bands at 59 k-points): 9 to 12 s each on 16 vCPUs (AMD EPYC), summing to 33 s.", "Together these used 52 vCPU-minutes."]}}